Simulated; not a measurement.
{"formula": "Sc2Zr4Al3N3", "space_group": "C2/c", "property": "relaxed structure and formation energy", "method": {"name": "r²SCAN", "program": "dft", "known_error": "On compounds other than oxides and halides in our tests, it missed measured formation enthalpies by 0.06 eV per atom and volumes by 1.6% on average. Its competing phases and elements may have used any of our builds. Put on one zero, their energies agreed within 0.13 meV per atom in nine of ten, but about one magnetic run in fifty ended in another state."}, "notes": ["The hull is built from a list of measured and predicted phases of these elements, in the same method. Most of those were relaxed by a learned potential and then loosely by DFT, which in a few left the potential's cell as it was.", "In our tests the cohesive energies of 22 transition metals missed by 0.4 eV per atom on average, and a compound carries its elements' errors in proportion.", "The states at the Fermi level are averaged over about 0.1 eV.", "A label such as Zr1 counts that element's sites, in the structure's order.", "The formation energy is relative to hcp Sc (ferromagnetic in r²SCAN, unlike the real metal; the moments lower that metal by about 40 meV per Sc atom), ω-Zr (lower in r²SCAN than its usual form), fcc Al and N₂ molecules.", "Our list of phases has no other structure of this formula, so none was compared."], "structure": {"cell": {"a": 9.741, "b": 5.625, "c": 14.699, "beta": 102.75}, "sites": [["Sc", "8f", 0.054, 0.0826, 0.9145], ["Zr", "8f", 0.1121, 0.4156, 0.0865], ["Zr", "8f", 0.2218, 0.4173, 0.4135], ["Al", "4e", 0, 0.5781, 0.25], ["Al", "8f", 0.1698, 0.0865, 0.2503], ["N", "4c", 0.25, 0.25, 0], ["N", "8f", 0.0829, 0.2486, 0.5]], "relaxed_in": "r²SCAN", "before_relaxation": {"source": "a calculated one from the Open Quantum Materials Database", "space_group": "C2/c", "cell": {"a": 9.76, "b": 5.637, "c": 14.687, "beta": 102.78}, "sites": [["Sc", "8f", 0.0541, 0.0828, 0.9144], ["Zr", "8f", 0.1124, 0.416, 0.0872], ["Zr", "8f", 0.2212, 0.417, 0.4129], ["Al", "4e", 0, 0.5816, 0.25], ["Al", "8f", 0.1675, 0.0839, 0.2502], ["N", "4c", 0.25, 0.25, 0], ["N", "8f", 0.0827, 0.2478, 0.5]]}}, "values": {"formation_energy_eV_per_atom": -1.224, "energy_above_hull_meV_per_atom": 121, "cohesive_energy_eV_per_atom": 5.89, "band_gap_eV": 0.0, "states_at_fermi_level_per_eV_per_atom": 0.28, "unenhanced_sommerfeld_coefficient_mJ_per_K2_per_mol_of_atoms": 0.66, "density_g_per_cm3": 4.89, "volume_Å3_per_atom": 16.36, "magnetic_order": "none", "dimensions_of_bonding": 3, "is_polar": false, "nearest_neighbours_Å": {"Sc–N": 2.23, "Zr–N": 2.24, "Zr–Al": 2.99}, "neighbours": {"Sc": "3 N (2 at 2.23 and 1 at 2.25 Å), 3 Al at 3.03 Å, 1 Sc at 3.08 Å and 8 Zr at 3.10 to 3.26 Å", "Zr1 and Zr2": "3 N at 2.24 to 2.26 Å, 3 Al at 2.99 to 3.00 Å, 4 Sc at 3.10 to 3.26 Å and 5 Zr at 3.11 to 3.25 Å", "Al1 and Al2": "4 Zr at 2.99 to 3.00 Å, 2 Sc at 3.03 Å and 6 Al at 3.22 to 3.31 Å [anticuboctahedron]", "N1": "4 Zr (2 at 2.24 and 2 at 2.25 Å) and 2 Sc at 2.25 Å [NZr₄Sc₂ octahedron]", "N2": "2 Sc at 2.23 Å and 4 Zr (1 at 2.24, 1 at 2.25 and 2 at 2.26 Å) [NSc₂Zr₄ octahedron]"}, "lowest_mixture_of_other_formulas": [{"formula": "Zr6Al7", "space_group": "R-3m", "share_of_atoms": 0.406, "formation_energy_eV_per_atom": -0.558, "structure_is_by_analogy": true}, {"formula": "Sc3ZrN4", "space_group": "Cmmm", "share_of_atoms": 0.375, "formation_energy_eV_per_atom": -2.163, "structure_is_from": "Alexandria"}, {"formula": "Zr3AlN", "space_group": "Cmcm", "share_of_atoms": 0.156, "formation_energy_eV_per_atom": -1.095, "structure_is_from": "the Materials Project"}, {"formula": "Sc5ZrN6", "space_group": "C2/m", "share_of_atoms": 0.062, "formation_energy_eV_per_atom": -2.178, "structure_is_from": "Alexandria"}], "energy_above_that_mixture_meV_per_atom": 121}, "notes_on_the_results": {"notes": ["DFT reaches this structure both by itself and after a learned potential has taken the relaxation's first steps. No distortion of lower symmetry was looked for, except any that an order of spins or orbitals brings, so the crystal may be unstable against one.", "Through its 3 N, Sc shares edges with 1 Sc and 2 Zr, and corners with 1 Sc (Sc–N–Sc 180°) and 8 Zr. Through its 3 N, each Zr shares edges with 1 Sc and 2 Zr, and corners with 4 Sc and 5 Zr (Zr–N–Zr 92 to 180°). That count leaves out Al.", "No lower state came from starting with parallel spins."]}, "run_times": {"relaxation_and_ground_state": ["The learned potential PET-MAD, first guess at the structure, which DFT may not use (24 atoms): 12 s on 4 vCPUs (AMD EPYC).", "r²SCAN single point, 5 runs (24 atoms): from 10 s (100 k-points, light settings) to 31 s (243 k-points) on 16 vCPUs (Intel Xeon), summing to 2.2 min.", "r²SCAN single point (24 atoms, 24 k-points, spin-polarised): 36 s on 4 vCPUs (Intel Xeon).", "r²SCAN relaxation, 3 runs (24 atoms): from 12 s (42 k-points, 4 steps) to 41 s (120 k-points, 6 steps) on 16 vCPUs (Intel Xeon), summing to 81 s.", "r²SCAN single point with band energies (24 atoms, 120 k-points, bands at 164 k-points): 75 s on 16 vCPUs (Intel Xeon).", "Together these used 79 vCPU-minutes."]}}